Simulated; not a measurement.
{"formula": "C30H18N4", "space_group": "P-1", "property": "effective masses", "method": {"name": "r²SCAN+rVV10 without spin–orbit coupling or phonons, as the bare bands' conductivity masses, averaged over each edge's carriers at 300 K", "program": "The DFT code and BoltzTraP2 26.3.1"}, "notes": ["A carrier's mass is the harmonic mean over directions.", "The distance to the next band is the least at one k-point, among the states within 0.1 eV of the edge.", "A density-of-states mass gives the effective density of states at 300 K, and can lie under the conductivity mass where a band isn't parabolic.", "Values are capped at 50 mₑ. A heavier mass is only rough, and the interpolation's noise can make it far too light.", "Coordinates of k are in the reciprocal axes of the conventional cell."], "caution": "The crystal's structure or ground state is in some doubt; see the notes after the results.", "structure": {"cell": {"a": 6.616, "b": 8.92, "c": 9.233, "alpha": 105.47, "beta": 100.3, "gamma": 95.28}, "sites": [["C", "2i", 0.0109, 0.1464, 0.4753], ["C", "2i", 0.0346, 0.98, 0.652], ["C", "2i", 0.0478, 0.1348, 0.6294], ["C", "2i", 0.0683, 0.9539, 0.8071], ["C", "2i", 0.0953, 0.2748, 0.749], ["C", "2i", 0.1074, 0.4225, 0.7177], ["C", "2i", 0.1399, 0.2904, 0.9084], ["C", "2i", 0.3741, 0.7024, 0.1487], ["C", "2i", 0.3972, 0.8588, 0.1495], ["C", "2i", 0.3999, 0.6622, 0.2859], ["C", "2i", 0.451, 0.7791, 0.4273], ["C", "2i", 0.447, 0.9801, 0.2882], ["C", "2i", 0.4748, 0.94, 0.4291], ["C", "2i", 0.4792, 0.7427, 0.5705], ["C", "2i", 0.4711, 0.1422, 0.2932], ["H", "2i", 0.0448, -0.0039, 0.1286], ["H", "2i", 0.0186, 0.2626, 0.4588], ["H", "2i", 0.0536, 0.8285, 0.7956], ["H", "2i", 0.222, 1.0103, 0.8752], ["H", "2i", 0.3343, 0.6106, 0.0401], ["H", "2i", 0.3752, 0.8881, 0.0416], ["H", "2i", 0.3775, 0.5393, 0.2827], ["H", "2i", 0.4566, 0.6202, 0.5686], ["H", "2i", 0.4483, 0.1729, 0.186], ["N", "2i", 0.1193, 0.5446, 0.6956], ["N", "2i", 0.1811, 0.3153, 0.0409]], "relaxed_in": "r²SCAN+rVV10", "starting_structure": "a measured one from the Crystallography Open Database"}, "values": {"electron_mass_mₑ": 3.8, "electron_masses_by_direction_mₑ": {"at 6° from a": 1.5, "at 17° from [111]": 9.1, "at 7° from [01−1]": "over 50"}, "electron_density_of_states_mass_mₑ": 4.8, "effective_density_of_conduction_states_at_300_K_per_cm3": 2.6e+20, "conduction_bottom_at": "zone-boundary point k = (0.5, 0.5, −0.5)", "distance_to_the_next_conduction_band_eV": 1.87, "hole_mass_mₑ": 41, "hole_masses_by_direction_mₑ": {"at 14° from [110]": 17, "at 24° from the normal to the bc plane": "over 50", "at 15° from the normal to the ab plane": "over 50"}, "hole_density_of_states_mass_mₑ": 17, "effective_density_of_valence_states_at_300_K_per_cm3": 1.8e+21, "valence_top_at": "zone-boundary point k = (0, 0, 0.5)", "distance_to_the_next_valence_band_eV": 0.57}, "ground_state": {"method": "r²SCAN+rVV10", "program": "dft", "energy_above_hull_meV_per_atom": 251, "magnetic_order": "none"}, "notes_on_the_results": {"notes": ["Electrons, whose edge lies at the zone-boundary point k = (0.5, 0.5, −0.5): 1.49 mₑ at 6° from a, 9.10 at 17° from [111] and 56 at 7° from [01−1], with a harmonic mean of 3.76. Their density-of-states mass, with all bands and valleys, is 4.81 mₑ. At the edge's own wavevector, the next band lies 2.05 eV higher. Among the states within 0.1 eV of the edge, that vertical distance falls to about 1.87 eV.", "Holes, whose edge lies at the zone-boundary point k = (0, 0, 0.5): 16.9 mₑ at 14° from [110], 97 at 24° from the normal to the bc plane and 310 at 15° from the normal to the ab plane, with a harmonic mean of 41.3. Their density-of-states mass, with all bands and valleys, is 17.2 mₑ. At the edge's own wavevector, the next band lies 0.73 eV lower. Among the states within 0.1 eV of the edge, that vertical distance falls to about 0.57 eV.", "The remaining notes are on the crystal's structure and ground state.", "Its volume ends 8% smaller than in the measured structure from which it began. The calculation leaves out thermal and zero-point expansion.", "In our tests on crystals of molecules, so narrow a gap in r²SCAN+rVV10 was typically 25 to 40% narrower than HSE06's, which may itself be too narrow."], "on_the_method": {"known_error": "We have no test on crystals of molecules or on bands as narrow as its electrons' and holes', whose masses depend strongly on the functional, and whose real carriers often hop as small polarons."}}, "run_times": {"this_property": ["r²SCAN+rVV10 single point with band energies, 5 runs (52 atoms, 48 k-points): from 16 s (bands at 62 k-points) to 43 s (bands at 320 k-points) on 16 vCPUs, summing to 2.4 min.", "BoltzTraP2, band interpolation and Boltzmann transport (52 atoms, 2 bands, 481 irreducible k-points): 4 s on 4 vCPUs (Intel Xeon).", "Together these used 39 vCPU-minutes."]}}